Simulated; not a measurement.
{"formula": "Ca4BiSbI2", "space_group": "P2/m", "property": "orbital make-up of the electronic states", "method": {"name": "r²SCAN+rVV10, with Löwdin's projections of the states", "program": "our DFT code", "known_error": "In our tests on 61 crystals, our DFT code and VASP agreed within 0.05 eV on a centre and 1 point on a share nine times in ten, but another choice of orbitals often changes a share by 10 to 60% of itself, and typically moves a centre by 0.1 eV, or by 0.3 for an early metal's d and 0.7 for a metal's p."}, "notes": ["Our DFT code projects the states on free atoms' orbitals, made orthogonal by Löwdin's method, and our own script averages over energy, so counts and shares are approximate.", "A shell's centre is the mean energy of the middle 80% of its filled states, over all its element's atoms, and its marks are the means around their 10% and 90% points. Its count includes its share of the bonds, so a formally empty shell has one too.", "Energies are from the valence-band top, and states are counted down to −17 eV. A shell may have gaps between its marks, so its centre is a mean and needn't be a level. Weight in a distant band can pull a mark far out, and the centre too.", "The shares of the highest filled and the lowest empty state are means over any states that are degenerate with them. Those within 0.3 eV can differ, since a flatter band nearby can outweigh that state.", "The rest of the states lies in shells that aren't named, such as most elements' outer s, or in no orbital, as between the atoms. Most metals' empty p shells aren't projected on, so their neighbours' counts and shares take in part of that weight.", "The empty d shell of Ca is projected on for the shares, and not for the counts.", "The d shell of Ca is wide enough to take in part of the neighbours' states, so its weight in the filled states can be too high.", "These states are calculated without spin–orbit coupling, which would split Bi 6p, I 5p and Sb 5p.", "The remaining notes are on the crystal's structure and ground state.", "Without spin–orbit coupling, the gap in r²SCAN+rVV10 of a compound of Pb, Bi or Po can be far wider than the real one, as it is in PbTe and Bi₂Te₃.", "With spin–orbit coupling a gap in r²SCAN+rVV10 is usually too narrow, so it needn't be nearer the real one than the gap without."], "structure": {"cell": {"a": 7.931, "b": 4.627, "c": 8.016, "beta": 109.69}, "sites": [["Ca", "2m", 0.209, 0, 0.7338], ["Ca", "2n", 0.2103, 0.5, 0.2394], ["Bi", "1a", 0, 0, 0], ["Sb", "1f", 0, 0.5, 0.5], ["I", "1e", 0.5, 0.5, 0], ["I", "1g", 0.5, 0, 0.5]], "relaxed_in": "r²SCAN+rVV10", "starting_structure": "a calculated one from the Alexandria database"}, "values": {"filled_shells": {"Bi 6s": {"electrons_per_atom": 1.8, "centre_eV": -9.71, "lower_mark_eV": -9.8, "upper_mark_eV": -9.3}, "Bi 6p": {"electrons_per_atom": 5.0, "centre_eV": -0.99, "lower_mark_eV": -2.0, "upper_mark_eV": -0.3}, "Sb 5s": {"electrons_per_atom": 1.8, "centre_eV": -8.17, "lower_mark_eV": -8.3, "upper_mark_eV": -7.6}, "Sb 5p": {"electrons_per_atom": 5.0, "centre_eV": -1.16, "lower_mark_eV": -2.1, "upper_mark_eV": -0.5}, "I 5p": {"electrons_per_atom": 5.7, "centre_eV": -4.22, "lower_mark_eV": -4.8, "upper_mark_eV": -3.5}}, "shares_within_0.3_eV_of_the_valence_band_top_percent": {"Bi 6p": 46, "Ca 3d": 31, "Sb 5p": 20, "I 5p": 1, "the rest": 1}, "shares_within_0.3_eV_of_the_conduction_band_bottom_percent": {"Ca 3d": 87, "I 5p": 1, "Bi 6p": 1, "Sb 5p": 1, "the rest": 11}, "shares_of_the_highest_filled_state_percent": {"Bi 6p": 51, "Ca 3d": 29, "Sb 5p": 16, "I 5p": 4, "the rest": 1}, "shares_of_the_lowest_empty_state_percent": {"Ca 3d": 89, "the rest": 10}}, "ground_state": {"method": "r²SCAN+rVV10", "program": "our DFT code", "energy_above_hull_meV_per_atom": 23, "magnetic_order": "none"}, "run_times": {"this_property": ["Our DFT code, r²SCAN+rVV10 single point with density of states, 2 runs (8 atoms, 96 k-points, 768-point k-mesh for the density of states): 49 to 53 s each on 16 vCPUs (Intel Xeon).", "Of these, the runs added for the analysis of the shells (methods run: r²SCAN+rVV10) used 14 vCPU-minutes.", "Of these, the runs added for the analysis of the band edges (methods run: r²SCAN+rVV10) used 13 vCPU-minutes.", "A calculation may also rest on runs that weren't added for it."]}}